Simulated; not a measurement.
{"formula": "Ba2CrTaSe6", "space_group": "C2/m", "property": "effective masses", "method": {"name": "r²SCAN+rVV10 without spin–orbit coupling or phonons, as the bare bands' conductivity masses, averaged over each edge's carriers at 300 K", "program": "The DFT code and BoltzTraP2 26.3.1", "known_error": "We have no test on magnets, whose masses depend strongly on the functional."}, "notes": ["A carrier's mass is the harmonic mean over directions.", "The distance to the next band is the least at one k-point, among the states within 0.1 eV of the edge.", "Spin–orbit coupling on its heavy atoms can change the masses markedly.", "The moments are held in their order, which a real crystal may have lost at 300 K. Another order, even of nearly the same energy, can halve or double a heavy mass.", "Coordinates of k are in the reciprocal axes of the conventional cell.", "The remaining notes are on the crystal's structure and ground state.", "Without a U, the gap in r²SCAN+rVV10 of a compound with moments on an open d shell can be several times too narrow.", "With spin–orbit coupling a gap in r²SCAN+rVV10 is usually too narrow, so it needn't be nearer the real one than the gap without.", "r²SCAN+rVV10 can choose the wrong magnetic order, or give one to a crystal that really has none."], "caution": "The crystal's structure or ground state is in some doubt; see the notes after the results.", "structure": {"cell": {"a": 12.299, "b": 7.062, "c": 13.034, "beta": 113.48}, "sites": [["Ba", "4i", 0.1271, 0, 0.3665], ["Ba", "4i", 0.2845, 0, 0.877], ["Cr", "4i", 0.4292, 0, 0.2467], ["Ta", "2a", 0, 0, 0], ["Ta", "2d", 0, 0.5, 0.5], ["Se", "4i", 0.2257, 0, 0.0927], ["Se", "4i", 0.3613, 0, 0.6046], ["Se", "8j", 0.0054, 0.2521, 0.8612], ["Se", "8j", 0.1244, 0.2524, 0.6429]], "relaxed_in": "r²SCAN+rVV10", "starting_structure": "a calculated one from the Alexandria database"}, "values": {"electron_mass_mₑ": 1.4, "electron_masses_by_direction_mₑ": {"along b": 0.7, "along a": 1.5, "normal to the ab plane": 14}, "electron_density_of_states_mass_mₑ": 1.4, "effective_density_of_conduction_states_at_300_K_per_cm3": 4.3e+19, "conduction_bottom_at": "Γ", "distance_to_the_next_conduction_band_of_its_spin_eV": 0.05, "hole_mass_mₑ": 0.6, "hole_masses_by_direction_mₑ": {"along b": 0.27, "at 3° from [10−1]": 1.0, "along [101]": 3.0}, "hole_density_of_states_mass_mₑ": 1.1, "effective_density_of_valence_states_at_300_K_per_cm3": 3.1e+19, "valence_top_at": "near k = (0.06, 0, 0.28)", "distance_to_the_next_valence_band_of_its_spin_eV": 0.03}, "ground_state": {"method": "r²SCAN+rVV10", "program": "dft", "energy_above_hull_meV_per_atom": 34, "magnetic_order": "antiferromagnetic"}, "notes_on_the_results": {"notes": ["The remaining notes are on the crystal's structure and ground state.", "The crystal's relaxation began in space group R-3m with 20 atoms in the primitive cell, and didn't keep that symmetry.", "The ground state's band edges weren't searched for again with spin–orbit coupling, so its gap with that may be too wide."]}, "run_times": {"this_property": ["r²SCAN+rVV10 single point with band energies, 7 runs (20 atoms, 81 k-points, spin-polarised): from 55 s (bands at 1 k-point) to 18 min (bands at 320 k-points) on 16 vCPUs (Intel Xeon), summing to 57 min.", "BoltzTraP2, band interpolation and Boltzmann transport (20 atoms, 22 bands, 730 irreducible k-points): 20 s on 4 vCPUs (AMD EPYC).", "Together these used 15 vCPU-hours."]}}